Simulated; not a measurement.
{"formula": "Ba6PdAg", "space_group": "R-3", "property": "relaxed structure and formation energy", "method": {"name": "r²SCAN", "program": "dft", "known_error": "On alloys and other crystals with few anions or none in our tests, it missed measured formation enthalpies by 0.05 eV per atom and volumes by 1.5% on average. Its competing phases and elements may have used any of our builds. Put on one zero, their energies agreed within 0.13 meV per atom in nine of ten, but about one magnetic run in fifty ended in another state."}, "notes": ["A learned potential took the relaxation's first steps, and DFT finished it. No distortion of lower symmetry was looked for, except any that an order of spins or orbitals brings, so the crystal may be unstable against one.", "The hull is built from a list of measured and predicted phases of these elements, in the same method. Most of those were relaxed by a learned potential and then loosely by DFT, which in a few left the potential's cell as it was.", "In our tests the cohesive energies of 22 transition metals missed by 0.4 eV per atom on average, and a compound carries its elements' errors in proportion.", "The states at the Fermi level are averaged over about 0.1 eV.", "The formation energy is relative to bcc Ba, fcc Pd (ferromagnetic in r²SCAN, unlike the real metal; the moments lower that metal by about 10 meV per Pd atom) and fcc Ag.", "r²SCAN can give a metal moments that are too large, or that the real one lacks, and can choose the wrong order."], "caution": "Some of these results are doubtful; see the notes after them.", "structure": {"cell": {"a": 8.038, "c": 23.064}, "sites": [["Ba", "18f", -0.0008, 0.3209, 0.9192], ["Pd", "3a", 0, 0, 0], ["Ag", "3b", 0, 0, 0.5]], "relaxed_in": "r²SCAN", "before_relaxation": {"source": "a calculated one from the Alexandria database", "space_group": "R-3", "cell": {"a": 8.01, "c": 23.112}, "sites": [["Ba", "18f", 0.0023, 0.325, 0.9193], ["Pd", "3a", 0, 0, 0], ["Ag", "3b", 0, 0, 0.5]]}}, "values": {"formation_energy_eV_per_atom": -0.229, "energy_above_hull_meV_per_atom": 16, "cohesive_energy_eV_per_atom": 2.63, "band_gap_eV": 0.0, "states_at_fermi_level_per_eV_per_atom": 0.85, "unenhanced_sommerfeld_coefficient_mJ_per_K2_per_mol_of_atoms": 2.0, "density_g_per_cm3": 4.01, "volume_Å3_per_atom": 53.77, "magnetic_order": "ferromagnetic", "kind_of_order_is_decided_in_this_method": false, "net_moment_μB_per_formula_unit": 0.33, "dimensions_of_bonding": 3, "is_polar": false, "nearest_neighbours_Å": {"Ba–Pd": 3.18, "Ba–Ag": 3.37}, "neighbours": {"Ba": "1 Pd at 3.18 Å and 1 Ag at 3.37 Å (Pd–Ba–Ag 134°)", "Pd": "6 Ba at 3.18 Å [octahedron]", "Ag": "6 Ba at 3.37 Å [octahedron]"}, "energy_above_that_mixture_meV_per_atom": 16}, "notes_on_the_results": {"notes": ["Another structure of this formula, one from Alexandria in space group P-31c, lies 2 meV per atom below the crystal, which counts as a tie, and has nearly the same volume.", "The magnetic order is undecided, since no order with opposed spins was tried."]}, "run_times": {"relaxation_and_ground_state": ["The learned potential PET-MAD, first guess at the structure, which DFT may not use (8 atoms): 15 s on 4 vCPUs (AMD EPYC).", "r²SCAN single point, 4 runs (8 atoms): from 8 s (98 k-points, light settings) to 27 s (98 k-points, spin-polarised, light settings) on 4 vCPUs (AMD EPYC), summing to 79 s.", "r²SCAN relaxation, 4 runs (8 atoms): from 11 s (100 k-points, 5 steps) to 35 s (6×6×6 k-mesh, spin-polarised, 3 steps) on 16 vCPUs (AMD EPYC), summing to 85 s.", "r²SCAN single point with band energies (8 atoms, 6×6×6 k-mesh, bands at 90 k-points, spin-polarised): 39 s on 16 vCPUs (AMD EPYC).", "Together these used 39 vCPU-minutes."]}}